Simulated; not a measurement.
{"formula": "MgMo2O7", "space_group": "P2_1/c", "property": "vacancy", "of": {"defect": "Mo vacancy", "site": ["Mo", "4e", 0.2914, 0.1341, 0.1276], "charge": 0}, "method": {"name": "r²SCAN supercell, relaxed in a fixed cell", "program": "dft", "known_error": "In 25 pure metals the vacancy's energy was 0.3 eV from the measured one on average and up to 1.1 eV off, and five vacancies other than O's in compounds with a gap were 0.2 to 1.1 eV too low; no alloy or metallic compound was checked, and of magnetic compounds only two oxides, whose O vacancies were 0.3 and 0.9 eV too high."}, "notes": ["It is in a supercell of 80 atoms that repeats every 9.9 Å.", "In the compound the chemical potential of Mo is at most its element's, and wherever it is lower, the vacancy costs less by as much.", "Only the neutral defect was calculated, though in a crystal with a gap a charged one may cost less.", "An element's sites are numbered in the order in which the structure lists them.", "The remaining notes are on the crystal's structure and ground state.", "In a wide-gap oxide of Ti, V, Nb, Ta, Mo or W, the gap in r²SCAN is typically 0 to 15% below the measured edge of absorption, by our tests."], "structure": {"cell": {"a": 8.139, "b": 5.708, "c": 15.038, "beta": 114.98}, "sites": [["Mg", "4e", 0.0145, 0.1271, 0.41], ["Mo", "4e", 0.2469, 0.626, 0.3633], ["Mo", "4e", 0.2914, 0.1341, 0.1276], ["O", "4e", 0.1102, 0.6133, 0.2388], ["O", "4e", 0.1392, 0.1341, 0.5651], ["O", "4e", 0.1767, 0.6301, 0.5966], ["O", "4e", 0.1945, 0.1088, 0.9216], ["O", "4e", 0.1975, 0.6194, 0.909], ["O", "4e", 0.3533, 0.1754, 0.2495], ["O", "4e", 0.4929, 0.6273, 0.3907]], "relaxed_in": "r²SCAN", "starting_structure": "a measured one from the Crystallography Open Database"}, "values": {"formation_energy_with_its_atom_put_in_its_element_eV": 11.12, "element_as": "bcc Mo (space group Im-3m)", "change_of_net_moment_muB": 0.0}, "ground_state": {"method": "r²SCAN", "program": "dft", "energy_above_hull_meV_per_atom": 6, "magnetic_order": "none"}, "notes_on_the_results": {"notes": ["Of the sites that DFT relaxed, the cheapest is Mo2. With no atom moved, it would take 22.70 eV in a run without spin, and perhaps far less with spin.", "Relaxing moves the nearest atoms: 4 O by between 1.05 Å inwards and 0.03 Å outwards. That counts only the distance from the site, and the whole move is up to 1.75 Å. The distances that shorten by 0.4 Å or more, to under 3.6 Å, are 1 O–O from 2.76 to 1.25 Å, 1 O–O from 2.87 to 1.38 Å, 1 Mg–O from 3.84 to 2.99 Å, 1 O–O from 2.88 to 1.91 Å, 1 Mo–O from 4.27 to 3.24 Å, 1 Mg–O from 4.58 to 3.07 Å and 4 more, which may include new bonds.", "The crystal's gap in r²SCAN is 4.05 eV, and the vacancy leaves 2.0 electrons in it, about 0.3 eV above the valence band, and 2.0 empty states in it, about 2.3 eV above the valence band. Further filled levels lie up to about 0.2 eV above the valence band.", "A learned potential (PET-OMat) gave DFT its first guesses. It also pushed the atoms around this vacancy to look for other minima, and the lowest that it reached in that way led DFT to a higher form. 12 further starting structures for DFT had a new bond or two between the vacancy's anions. One of those gave the lowest form, though those anions moved apart again. Also relaxed: Mo2 from its first guess, 0.05 eV higher (its largest move is O's 1.69 Å, its shortest new contact is O–O at 1.23 Å and its highest filled level lies about 0.4 eV above the valence band); Mo2 from a pushed guess, 0.11 eV higher (its largest move is O's 1.69 Å, its shortest new contact is O–O at 1.24 Å and its highest filled level lies about 0.6 eV above the valence band); Mo1 from a pushed guess, 0.29 eV higher (its largest move is O's 2.53 Å, its shortest new contact is O–O at 1.26 Å and its highest filled level lies about 0.7 eV above the valence band); Mo1 from its first guess, 0.36 eV higher; Mo1 from a starting structure with bonded anions, 0.42 eV higher; Mo1 from a starting structure with bonded anions, 0.50 eV higher; Mo1 from a starting structure with bonded anions, 1.33 eV higher; Mo1 from a starting structure with bonded anions, 1.53 eV higher; Mo1 from the undistorted crystal, 2.01 eV higher."]}, "run_times": {"this_property": ["The learned potential PET-OMat, relaxations of a supercell with a vacancy (79 atoms, 2 defect positions): 3.3 min on 16 vCPUs (Intel Xeon).", "r²SCAN relaxation in a fixed cell, 19 runs (9 k-points): from 63 s (80 atoms, 7 steps) to 4.0 min (79 atoms, 23 steps) on 16 vCPUs, summing to 50 min.", "r²SCAN single point, 42 runs: from 14 s (40 atoms, 32 k-points) to 3.1 min (79 atoms, 9 k-points, spin-polarised) on 16 vCPUs, summing to 50 min.", "r²SCAN single point (40 atoms, 18 k-points): 22 s on 4 vCPUs (AMD EPYC).", "Together these used 27 vCPU-hours.", "Its runs, timed or not, include those on the perfect crystal, but not any shared ones behind its element's energy."]}}